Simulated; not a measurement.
{"formula": "Mn3FeGe2", "space_group": "Ibam", "property": "plasma frequency and Fermi velocity", "method": {"name": "r²SCAN", "program": "The DFT code and BoltzTraP2 26.3.1", "known_error": "In our tests on 28 metals, its plasma frequencies missed the measured ones by 13% in the median and were mostly too high, most of all in the magnets Fe and FeSn, at 1.7 and 2.6 times the measured."}, "notes": ["BoltzTraP2 interpolated the bands from 1859 irreducible k-points. The sums over the Fermi surface are at 300 K, without spin–orbit coupling. The plasma frequency is Drude's, unscreened. All electrons are taken to have one mean free path λ, which isn't calculated. Correlations that make electrons heavier are left out.", "These are the figures of the magnetic order that is given, and can change much with that order.", "The remaining notes are on the crystal's structure and ground state.", "r²SCAN puts the magnetic metals Cr, Fe and Co too low in energy beside many of their compounds, so one that has been made can seem unstable, most of all where that element is among its competing phases.", "r²SCAN can give a metal moments that are too large, or that the real one lacks, and can choose the wrong order.", "r²SCAN's large moments on Mn made several metals' volumes over 5% too large in our tests."], "caution": "The crystal's structure or ground state is in some doubt; see the notes after the results.", "structure": {"cell": {"a": 5.229, "b": 12.783, "c": 5.231}, "sites": [["Mn", "4a", 0, 0, 0.25], ["Mn", "8j", 0.2475, 0.3296, 0], ["Fe", "4b", 0.5, 0, 0.25], ["Ge", "8j", 0.2483, 0.1327, 0]], "relaxed_in": "r²SCAN", "starting_structure": "a calculated one from the Alexandria database"}, "values": {"plasma_frequency_eV": 2.82, "rms_fermi_velocity_1e5_m_per_s": 2.48, "resistivity_times_mean_free_path_1e-16_ohm_m2": 17.3, "lowest_plasma_frequency_eV": 1.22, "highest_plasma_frequency_eV": 3.39, "resistivity_times_mean_free_path_along_best_axis_1e-16_ohm_m2": 12.7, "resistivity_times_mean_free_path_along_worst_axis_1e-16_ohm_m2": 61.3}, "ground_state": {"method": "r²SCAN", "program": "dft", "energy_above_hull_meV_per_atom": 8, "magnetic_order": "antiferromagnetic"}, "notes_on_the_results": {"notes": ["The plasma frequency is 3.39 eV along a, 3.30 along c and 1.22 along b, with a root mean square of 2.82. On their own k-mesh, these sums have 0.72 states per eV and atom at the Fermi level.", "The resistivity times λ is 12.7 × 10⁻¹⁶ Ω m² along a, 12.8 along c and 61.3 along b, with a harmonic mean of 17.3.", "The remaining notes are on the crystal's structure and ground state.", "Against the structure on which the magnetic orders were first compared, the lowest one's relaxation strains the crystal by up to 3.3% and shifts atoms by up to 0.06 Å."]}, "run_times": {"this_property": ["r²SCAN single point with band energies, 16 runs (24 atoms, 256 k-points, spin-polarised): from 45 s (bands at 54 k-points) to 2.6 min (bands at 320 k-points) on 16 vCPUs (AMD EPYC), summing to 30 min.", "BoltzTraP2, band interpolation and Boltzmann transport, 5 runs (24 atoms, 20 bands): from 6 s (54 irreducible k-points) to 35 s (1,859 irreducible k-points) on 4 vCPUs (Intel Xeon), summing to 65 s.", "Together these used 8.1 vCPU-hours."]}}